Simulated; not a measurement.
{"material": "amorphous Si₅₂B₄₈ oxynitride with 37% N", "family": "silicate glasses and oxynitrides", "design": {"base": "Si", "second": "B", "second_percent": 48, "third": null, "third_percent": 0, "fourth": null, "fourth_percent": 0, "nitrogen": 37}, "nominal_atomic_percent": {"B": 19.31, "N": 22.11, "O": 37.65, "Si": 20.92}, "method": "One cell of this glass, which learned potentials quenched from the melt and DFT then relaxed. One cell's values scatter about the glass's. Springs kept the hot anions from pairing. So fast a quench leaves more disorder than a real glass has, and the composition may really crystallise or unmix. VASP then calculated the cells in r²SCAN+rVV10 at one k-point, without spin. A cell counts as relaxed if no force is over 0.15 eV/Å. A learned potential proposes how the ions follow a strain or a field, and directions in which it slides are pinned. That can leave one cell's modulus a fifth too high. The moduli are Voigt's averages, an upper bound. Neighbours are counted within 1.32 times the cation's usual distance to its three nearest anions, and their means are over the cations. The mean bond length averages each kind of bond's median. The formation energy is from the elements' crystals and molecules, whose runs had their own cutoff and k-meshes, with no correction. The electrons' responses are plain r²SCAN's. The spectrum is of independent electrons on a finer mesh, with the empty bands raised by HSE06's shift. Tauc's line is fitted where α is 30,000 to 200,000 per cm, and no gap is given where it ends well below the cells' lowest transitions. The index is at 633 nm, from ε∞ in a finite field, with that spectrum's dispersion.", "check_against_measurements": {"summary": "Against measurements on dense films and bulk glasses of oxides and oxynitrides, this method's mean error, and its root-mean-square error in a change, were: density 1% low and 5% (45 cases); Young's modulus 18% low and 21% (29 cases); index 1% high and 3% (34 cases); dielectric constant κ 3% low and 37% (76 cases); Tauc gap 13% low and 23% (31 cases, and 1 with no value). Over amorphous materials of all sorts, they were 1% high and 2% for 50 bond lengths, and 1% high and 13% for 53 coordination numbers. No formation energy or thermal conductivity was compared.", "properties": {"density": {"bar": "met", "least_change_taken_as_resolved": "12%"}, "Young's modulus": {"bar": "missed, with an error in a change of 21% (23% among films), against a bar of 11% and 64% for predicting no change", "least_change_taken_as_resolved": "26%"}, "refractive index": {"bar": "missed, with an error in a change of 4.1% among films, against a bar of 3.5% and 19% for predicting no change", "least_change_taken_as_resolved": "7%"}, "dielectric constant κ": {"bar": "missed, with an error in a change of 37% (45% among films), against a bar of 15% and 90% for predicting no change", "least_change_taken_as_resolved": "57%"}, "Tauc gap": {"bar": "missed, with an error in a change of 23%, against a bar of 9% and 39% for predicting no change", "least_change_taken_as_resolved": "26%"}, "mean bond length": {"bar": "missed, with an error in a change of 2.7% among films, against a bar of 2% and 22% for predicting no change", "least_change_taken_as_resolved": "4%"}, "mean coordination number": {"bar": "missed, with an error in a change of 13% (15% among films), against a bar of 10% and 69% for predicting no change", "least_change_taken_as_resolved": "17%"}}}, "caution": "Some of these results are doubtful; see the notes after them.", "atoms_in_the_cell": {"B": 19, "N": 23, "O": 38, "Si": 22}, "density_g_per_cm3": 2.121, "youngs_modulus_gpa": 69.033, "mean_coordination": 3.415, "mean_bond_length_angstrom": 1.571, "formation_energy_ev_per_atom": -1.978, "static_dielectric_constant": 4.433, "refractive_index": 1.606, "tauc_gap_ev": 5.135, "bulk_modulus_gpa": 42.811, "shear_modulus_gpa": 28.034, "electronic_dielectric_constant": 2.532, "hse06_gap_between_levels_at_gamma_ev": 5.137, "failures": [], "structure_from_the_learned_potential": {"cubic_cell_side_angstrom": 11.135, "positions_angstrom": {"B": [[8.17, 0.654, 10.905], [0.688, 3.343, 7.795], [9.852, 2.04, 2.332], [0.735, 5.081, 3.914], [2.197, 8.804, 6.017], [7.015, 7.086, 1.443], [3.399, 5.519, 7.051], [10.611, 6.75, 2.666], [2.083, 2.382, 0.758], [9.094, 2.912, 0.171], [6.029, 1.547, 5.295], [2.844, 0.472, 10.243], [3.212, 10.117, 2.639], [0.379, 0.473, 3.708], [0.28, 10.196, 1.767], [8.629, 6.7, 3.994], [0.747, 9.951, 10.329], [3.626, 8.417, 4.189], [7.693, 5.437, 5.941]], "N": [[1.818, 10.742, 9.7], [2.837, 8.847, 2.992], [6.415, 5.275, 6.656], [3.423, 9.269, 5.384], [6.886, 1.063, 10.274], [2.477, 1.541, 11.06], [1.254, 8.079, 5.122], [0.109, 9.177, 9.228], [0.378, 10.227, 3.168], [10.452, 3.182, 7.872], [0.382, 10.003, 0.537], [1.809, 6.807, 9.429], [3.537, 0.199, 2.468], [4.901, 0.677, 4.902], [9.321, 6.992, 2.9], [4.186, 6.044, 8.163], [9.16, 1.659, 10.552], [1.824, 8.916, 7.391], [3.772, 5.261, 2.116], [7.924, 6.444, 5.045], [9.999, 3.119, 1.334], [1.676, 3.352, 1.66], [8.041, 3.73, 10.687]], "O": [[5.364, 4.858, 4.203], [5.163, 10.237, 7.131], [5.96, 1.601, 2.699], [3.869, 4.46, 6.326], [2.873, 4.67, 10.706], [7.763, 2.719, 8.076], [1.028, 0.823, 4.843], [0.063, 5.233, 2.641], [4.179, 0.26, 9.949], [5.5, 4.555, 0.141], [2.918, 0.463, 6.66], [8.628, 4.39, 6.13], [11.091, 6.96, 7.351], [10.926, 1.475, 2.967], [0.319, 5.005, 11.057], [5.759, 10.389, 0.749], [6.246, 9.818, 9.413], [1.373, 4.196, 8.652], [3.71, 2.716, 3.354], [4.01, 8.593, 8.984], [4.196, 6.81, 10.853], [7.391, 8.37, 1.311], [8.586, 1.657, 2.624], [0.569, 7.538, 2.542], [6.034, 6.729, 2.335], [1.938, 4.517, 3.999], [7.316, 10.479, 2.919], [2.237, 6.085, 6.598], [0.108, 5.649, 4.966], [6.753, 5.692, 9.279], [6.191, 7.786, 7.753], [5.828, 2.779, 5.806], [4.286, 7.243, 4.185], [8.357, 10.695, 0.544], [7.31, 1.191, 4.905], [0.458, 0.219, 7.3], [1.474, 2.647, 6.864], [7.566, 6.166, 0.609]], "Si": [[1.526, 5.161, 9.923], [7.321, 0.919, 3.292], [7.813, 2.346, 9.663], [0.836, 7.854, 8.438], [0.843, 6.653, 6.019], [1.455, 1.118, 6.386], [5.913, 6.19, 7.973], [6.97, 5.052, 10.754], [5.392, 9.094, 8.269], [5.362, 4.321, 5.745], [2.866, 3.943, 2.773], [4.891, 6.04, 3.214], [1.171, 8.679, 3.525], [9.01, 3.431, 7.326], [1.128, 10.224, 8.241], [3.526, 7.104, 9.369], [4.132, 10.733, 5.989], [4.47, 1.268, 3.316], [7.179, 9.936, 1.389], [0.197, 4.156, 1.295], [5.674, 11.002, 10.369], [4.1, 5.328, 0.402]]}}, "structure_relaxed_by_dft": {"cubic_cell_side_angstrom": 11.114, "positions_angstrom": {"B": [[8.226, 0.617, 10.84], [0.675, 3.368, 7.778], [9.828, 2.054, 2.31], [0.747, 5.068, 3.923], [2.172, 8.784, 5.996], [7.084, 7.035, 1.476], [3.372, 5.506, 7.064], [10.507, 6.692, 2.688], [2.096, 2.398, 0.758], [9.127, 2.915, 0.121], [5.994, 1.521, 5.267], [2.87, 0.51, 10.22], [3.153, 10.059, 2.58], [0.367, 0.499, 3.727], [0.239, 10.213, 1.794], [8.559, 6.687, 4.089], [0.76, 9.986, 10.337], [3.581, 8.38, 4.159], [7.639, 5.467, 5.954]], "N": [[1.832, 10.771, 9.688], [2.768, 8.798, 2.967], [6.373, 5.232, 6.665], [3.392, 9.24, 5.352], [6.924, 1.022, 10.224], [2.539, 1.6, 11.016], [1.234, 8.042, 5.107], [0.132, 9.19, 9.241], [0.337, 10.228, 3.199], [10.415, 3.254, 7.792], [0.405, 10.04, 0.565], [1.799, 6.819, 9.433], [3.516, 0.156, 2.417], [4.888, 0.631, 4.853], [9.205, 6.812, 2.945], [4.159, 6.028, 8.175], [9.187, 1.656, 10.485], [1.788, 8.9, 7.365], [3.804, 5.241, 2.109], [7.891, 6.58, 5.199], [9.994, 3.114, 1.303], [1.679, 3.357, 1.67], [8.063, 3.725, 10.611]], "O": [[5.362, 4.826, 4.217], [5.159, 10.222, 7.105], [5.934, 1.562, 2.647], [3.832, 4.442, 6.339], [2.879, 4.674, 10.689], [7.75, 2.681, 8.026], [1.039, 0.863, 4.843], [0.072, 5.216, 2.646], [4.207, 0.26, 9.929], [5.516, 4.554, 0.114], [2.912, 0.446, 6.656], [8.551, 4.373, 6.043], [11.041, 6.946, 7.365], [10.88, 1.494, 2.984], [0.317, 5.016, 11.045], [5.8, 10.344, 0.74], [6.256, 9.773, 9.388], [1.355, 4.201, 8.66], [3.699, 2.68, 3.337], [3.993, 8.598, 8.955], [4.197, 6.822, 10.849], [7.425, 8.332, 1.338], [8.552, 1.68, 2.573], [0.428, 7.548, 2.555], [6.107, 6.663, 2.371], [1.963, 4.528, 3.994], [7.361, 10.458, 2.902], [2.216, 6.086, 6.611], [0.104, 5.609, 4.98], [6.758, 5.72, 9.262], [6.157, 7.764, 7.708], [5.752, 2.729, 5.81], [4.277, 7.225, 4.144], [8.401, 10.647, 0.521], [7.286, 1.216, 4.862], [0.452, 0.237, 7.302], [1.478, 2.654, 6.877], [7.612, 6.128, 0.612]], "Si": [[1.527, 5.173, 9.918], [7.31, 0.925, 3.254], [7.818, 2.325, 9.616], [0.812, 7.857, 8.437], [0.816, 6.637, 6.031], [1.458, 1.129, 6.388], [5.883, 6.174, 7.965], [6.996, 5.044, 10.716], [5.385, 9.079, 8.238], [5.322, 4.278, 5.758], [2.883, 3.932, 2.768], [4.918, 6.014, 3.216], [1.114, 8.661, 3.519], [8.962, 3.429, 7.247], [1.152, 10.224, 8.235], [3.512, 7.114, 9.367], [4.117, 10.693, 5.958], [4.446, 1.222, 3.268], [7.224, 9.896, 1.378], [0.207, 4.15, 1.296], [5.695, 10.965, 10.344], [4.117, 5.325, 0.399]]}}, "notes_on_the_results": {"known_limit": "Over the 6 cells of amorphous Si₅₂B₄₈ oxynitride with 37% N, 17 of the 116 B atoms have only two neighbours. The learned potential's fast quench often leaves such atoms, so boron's coordination here, and the properties that depend on it, needn't be a real glass's."}, "run_times": ["melt and quench on the learned potential PET-MAD-S 1.6 (with VASP's single points, to correct its pressure), 6 runs (97 to 102 atoms): 5,414 to 8,262 s each on 4 vCPUs (AMD EPYC).", "r²SCAN+rVV10 relaxation in VASP, 6 runs (97 to 102 atoms): 357 to 521 s each on 16 vCPUs (AMD EPYC).", "r²SCAN response to a field in VASP, 4 runs (97 to 102 atoms): 1,184 to 1,527 s each on 16 vCPUs (AMD EPYC).", "r²SCAN+rVV10 force constants in VASP, 4 runs (97 to 102 atoms): 342 to 993 s each on 16 vCPUs (AMD EPYC).", "r²SCAN+rVV10 elastic constants in VASP, 6 runs (97 to 102 atoms): 545 to 1,250 s each on 16 vCPUs (AMD EPYC).", "HSE06 levels in VASP, 4 runs (97 to 102 atoms): 117 to 247 s each on 16 vCPUs (AMD EPYC).", "r²SCAN optical spectrum in VASP, 4 runs (97 to 102 atoms): 336 to 519 s each on 16 vCPUs (AMD EPYC).", "r²SCAN response to a field in VASP (again, by damped steps, as the Born charges had missed their sum rule), 3 runs (99 to 102 atoms): 1,108 to 2,759 s each on 16 vCPUs (AMD EPYC, Intel Xeon)."]}